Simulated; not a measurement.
{"material": "amorphous SiO₂/largely crystalline HfO₂ with an oxide layer of 50% Mo and 50% Tm", "family": "dipole layers between amorphous silica and largely crystalline hafnia", "design": {"dopant": "Mo", "codopant": "Tm", "share": 50}, "added_cations_1e14_per_cm2": {"Mo": 3.63, "Tm": 3.63}, "method": "Learned potentials made this structure. NEP89 quenched the two films, and PET-MAD relaxed them, and then, with every mass set to 25 u, melted the middle of the stack at 5000 K, held it at 3200 K for 4.5 ps, cooled it to 1400 K in 9 ps and then to 100 K, and relaxed it. r²SCAN in our DFT code at 500 eV (PAW, Γ point, dipole correction) then relaxed it for up to 12 steps, towards 0.12 eV/Å. Atoms tagged 0 stayed where the potentials put them, and those tagged 2 moved as one body. The undoped stacks' and crystalline oxides' values were calculated beforehand in our DFT code, with the same PAW files. A threshold shift is the vacuum step of a blank, which is the same stack with a layer of HfO₂, less this stack's. The learned potential is poor for open 4f shells, so it melted Lu in place of Tm, and only the DFT relaxation tells the two apart. There Tm is trivalent, with its 4f electrons held in the core, so their levels are left out of the gap.", "check_against_measurements": "This method missed its check: for six elements, differences between mean shifts were 0.32 V off, where 0.25 was allowed and predicting no change gives 0.44. That supports a large change's direction, and not its size. The other quantities are unchecked. No measured shift was compared for Mo. No measured shift was compared for Tm.", "limits": "There is no silicon channel, gate metal or fixed charge, and the layer was put at the interface by hand. The potentials have no explicit long-range electrostatics. PET-MAD's energies favour large dipoles more than r²SCAN's do, so it probably exaggerates differences between layers. The slab's free faces can set its gap. The melt's height is fixed by an assumed volume for each oxide, which the added thickness mostly repeats.", "note": "This is one small glass. Its step scatters from glass to glass by 0.6 to 1.2 V, depending on the layer, so only the mean of many is a prediction. A state's shares are as our DFT code divides it among the atoms, and another division would give other shares.", "caution": "Some of these results are doubtful; see the notes after them.", "zero_of_the_shifts": "The blank only adds HfO₂ to HfO₂, which should shift nothing, yet its vacuum step lies 0.26 ± 0.05 V from that of the stack with no layer, for an unknown cause. So the zero of these shifts is unsure by about that much, and those from the blank were mostly more negative than the measured ones. This layer's mean shift is negative from the blank and positive from the stack with no layer, so the calculation doesn't show which way it moves a threshold.", "threshold_shift_of_all_cells_V": {"mean": -0.023, "standard_error": 0.073, "cells": 126, "mean_from_the_stack_with_no_layer": 0.239}, "r2SCAN": {"vacuum_step_hafnia_less_silica_eV": -1.867, "slab_gap_eV": 1.459, "highest_filled_state_shares": {"Si": 0.01, "O": 0.95, "Hf": 0.01, "Mo": 0.0, "Tm": 0.03}, "lowest_empty_state_shares": {"Si": 0.0, "O": 0.37, "Hf": 0.04, "Mo": 0.59, "Tm": 0.0}, "threshold_shift_V": 1.246, "largest_force_left_eV_per_angstrom": 0.113, "dopants": {"Mo": {"effective_coordination_number": 4.85, "oxygen_bond_angstrom": 1.85, "share_of_its_oxygens_on_Si": 0.32, "share_of_its_oxygens_on_Hf": 0.5}, "Tm": {"effective_coordination_number": 5.39, "oxygen_bond_angstrom": 2.198, "share_of_its_oxygens_on_Si": 0.45, "share_of_its_oxygens_on_Hf": 0.36}}, "Si_O_Si_bridges": 39, "oxygens_on_one_Si": 18, "O_O_bonds": 0}, "structure_from_the_learned_potentials": {"cell_angstrom": [10.5, 10.5, 30.0], "elements": "Si O O Si Si O O O O Si O O O Si O Si O Si O O O O Si O Si Si Si Si O O Si O O O Si Si Si Si O O O O Si O O O Si O O O O O O O O Si O O O O O O O O O Si O Si O Si O Si O O O Hf O O Hf O Hf Hf Hf O O Hf Hf O Hf O O O Hf O Hf O O O O O Hf Hf O O Hf O Hf O O O O O O Hf Hf O O Hf O O O O O Hf O Hf O O O Hf O Hf O O O Hf Hf O O Hf O O O O Mo O Mo O O O O Mo O O O O O O O O Tm Tm Tm O Mo Tm O O O O", "tags": "01111010111010101101110001110011001101001000010100111111110111100010000121221121212121122221121111212221221111211112212212112222221221121211212111111111111111111111111111", "positions_angstrom": [[6.169, 8.598, 8.469], [0.482, 0.582, 11.769], [9.946, 3.173, 9.669], [9.395, 0.599, 11.564], [5.374, 6.007, 16.053], [3.147, 6.063, 6.71], [3.41, 2.367, 15.375], [7.966, 6.501, 5.966], [5.516, 8.112, 9.89], [7.184, 5.086, 12.072], [9.286, 3.832, 14.569], [3.481, 0.656, 8.13], [0.836, 2.332, 16.376], [1.668, 5.991, 7.4], [6.668, 3.995, 13.122], [1.436, 3.488, 6.101], [2.349, 9.472, 12.677], [1.849, 0.49, 12.615], [7.749, 8.847, 8.66], [5.832, 9.691, 17.484], [4.951, 1.294, 10.143], [10.46, 5.669, 10.279], [9.06, 3.06, 6.446], [9.16, 4.525, 7.091], [2.323, 1.757, 8.317], [9.754, 4.321, 10.766], [4.697, 1.323, 15.362], [0.855, 6.993, 10.095], [2.502, 4.258, 5.088], [5.231, 5.897, 5.31], [8.888, 7.91, 9.352], [8.151, 4.475, 10.944], [0.892, 1.212, 8.839], [1.892, 6.64, 8.88], [5.424, 7.457, 11.362], [0.142, 4.275, 13.755], [6.396, 6.218, 6.454], [2.537, 7.88, 12.619], [6.425, 4.864, 7.391], [9.197, 1.808, 7.48], [1.941, 5.551, 16.785], [5.918, 7.503, 7.309], [6.14, 3.351, 6.814], [2.119, 2.193, 6.765], [5.834, 2.175, 7.884], [2.866, 2.752, 9.478], [3.899, 4.96, 5.737], [1.519, 7.273, 11.52], [10.445, 3.09, 5.506], [4.702, 3.563, 6.065], [5.719, 1.552, 16.622], [2.945, 1.418, 11.889], [8.098, 6.13, 12.981], [10.456, 3.976, 12.183], [5.97, 5.945, 11.422], [3.785, 2.302, 10.771], [4.263, 3.6, 11.526], [9.054, 0.754, 9.979], [7.493, 2.953, 5.931], [6.871, 6.458, 15.685], [3.981, 7.544, 11.991], [10.427, 8.318, 9.741], [8.262, 1.874, 16.33], [9.209, 6.753, 8.298], [0.376, 6.528, 6.479], [5.028, 0.92, 8.548], [8.288, 7.372, 10.775], [9.854, 1.72, 8.962], [5.696, 10.062, 8.048], [9.309, 6.097, 6.849], [1.32, 4.409, 7.46], [1.795, 2.24, 15.1], [7.36, 10.17, 23.095], [4.525, 7.31, 16.51], [2.106, 2.435, 24.86], [5.61, 3.806, 23.385], [9.128, 3.714, 21.177], [8.525, 10.039, 17.563], [3.862, 6.39, 24.488], [2.193, 8.778, 21.255], [2.11, 3.805, 23.387], [3.849, 9.123, 16.788], [9.109, 9.056, 23.388], [5.671, 3.269, 20.998], [5.612, 5.244, 24.911], [7.55, 2.312, 20.75], [0.361, 7.507, 20.769], [7.358, 7.644, 22.903], [0.362, 6.391, 24.488], [0.357, 7.643, 22.903], [9.11, 7.686, 24.861], [2.0, 8.344, 16.381], [9.743, 2.581, 17.531], [5.612, 10.495, 24.91], [2.248, 10.04, 19.494], [2.368, 7.216, 14.068], [5.568, 6.172, 20.909], [7.438, 8.576, 19.424], [2.107, 7.685, 24.863], [7.432, 5.601, 19.344], [2.109, 9.055, 23.389], [7.362, 6.391, 24.487], [3.854, 7.643, 22.904], [7.119, 0.681, 19.662], [0.36, 1.142, 24.485], [0.36, 10.169, 23.097], [0.286, 2.29, 20.733], [3.863, 8.678, 19.16], [1.91, 1.127, 20.655], [0.082, 6.157, 19.077], [0.356, 2.393, 22.901], [8.16, 3.123, 19.014], [4.222, 10.301, 15.243], [5.338, 4.815, 19.221], [7.33, 7.227, 20.862], [9.11, 10.494, 24.911], [3.853, 2.393, 22.902], [3.79, 7.318, 20.76], [0.362, 4.92, 23.098], [2.11, 10.494, 24.912], [2.015, 3.56, 21.25], [5.607, 2.436, 24.856], [0.391, 9.055, 19.395], [5.672, 9.763, 19.541], [2.113, 5.243, 24.912], [3.86, 1.142, 24.486], [9.107, 2.436, 24.857], [3.86, 4.919, 23.097], [5.608, 7.686, 24.859], [9.11, 3.807, 23.385], [10.229, 1.165, 18.879], [7.361, 1.142, 24.484], [3.859, 10.169, 23.098], [0.281, 3.618, 19.145], [2.004, 6.301, 20.8], [5.609, 9.057, 23.386], [3.672, 2.357, 20.778], [7.355, 2.395, 22.9], [5.587, 8.712, 21.27], [9.039, 10.058, 19.647], [9.111, 5.245, 24.911], [9.136, 8.79, 21.297], [7.361, 4.922, 23.095], [4.307, 0.599, 20.13], [7.199, 0.261, 16.628], [5.553, 4.952, 17.319], [1.374, 6.823, 15.712], [8.626, 1.575, 12.53], [8.865, 8.134, 14.138], [7.278, 10.287, 15.002], [3.74, 3.504, 19.165], [9.157, 4.965, 19.339], [5.523, 1.9, 14.09], [1.547, 0.955, 14.15], [8.835, 9.59, 11.942], [9.147, 6.265, 20.956], [0.28, 5.813, 14.237], [2.748, 0.05, 17.722], [9.208, 4.743, 17.48], [9.166, 1.049, 21.136], [8.755, 5.966, 15.294], [4.488, 3.724, 13.571], [2.056, 4.978, 19.058], [10.254, 7.126, 16.322], [8.146, 8.051, 12.583], [7.68, 2.362, 14.127], [4.637, 5.291, 14.82], [6.352, 8.318, 12.508], [1.556, 3.557, 14.158], [3.858, 6.094, 19.113]]}, "structure_after_r2SCAN": {"cell_angstrom": [10.5, 10.5, 30.0], "elements": "Si O O Si Si O O O O Si O O O Si O Si O Si O O O O Si O Si Si Si Si O O Si O O O Si Si Si Si O O O O Si O O O Si O O O O O O O O Si O O O O O O O O O Si O Si O Si O Si O O O Hf O O Hf O Hf Hf Hf O O Hf Hf O Hf O O O Hf O Hf O O O O O Hf Hf O O Hf O Hf O O O O O O Hf Hf O O Hf O O O O O Hf O Hf O O O Hf O Hf O O O Hf Hf O O Hf O O O O Mo O Mo O O O O Mo O O O O O O O O Tm Tm Tm O Mo Tm O O O O", "tags": "01111010111010101101110001110011001101001000010100111111110111100010000121221121212121122221121111212221221111211112212212112222221221121211212111111111111111111111111111", "positions_angstrom": [[6.169, 8.598, 8.469], [0.491, 0.609, 11.721], [9.958, 3.175, 9.657], [9.396, 0.622, 11.534], [5.462, 6.04, 15.892], [3.147, 6.063, 6.71], [3.482, 2.328, 15.278], [7.966, 6.501, 5.966], [5.517, 8.127, 9.891], [7.217, 5.112, 12.044], [9.404, 3.819, 14.581], [3.481, 0.656, 8.13], [0.92, 2.395, 16.276], [1.668, 5.991, 7.4], [6.684, 4.043, 13.108], [1.436, 3.488, 6.101], [2.461, 9.561, 12.474], [1.875, 0.548, 12.533], [7.749, 8.847, 8.66], [5.97, 9.727, 17.306], [4.945, 1.29, 10.14], [10.468, 5.686, 10.275], [9.06, 3.06, 6.446], [9.16, 4.525, 7.091], [2.323, 1.757, 8.317], [9.76, 4.331, 10.742], [4.774, 1.296, 15.186], [0.857, 7.009, 10.085], [2.502, 4.258, 5.088], [5.231, 5.897, 5.31], [8.908, 7.93, 9.335], [8.156, 4.485, 10.902], [0.892, 1.212, 8.839], [1.892, 6.64, 8.88], [5.448, 7.474, 11.366], [0.23, 4.277, 13.712], [6.396, 6.218, 6.454], [2.561, 7.962, 12.546], [6.425, 4.864, 7.391], [9.197, 1.808, 7.48], [1.971, 5.565, 16.672], [5.918, 7.503, 7.309], [6.14, 3.351, 6.814], [2.119, 2.193, 6.765], [5.834, 2.175, 7.884], [2.877, 2.776, 9.445], [3.899, 4.96, 5.737], [1.507, 7.311, 11.514], [10.445, 3.09, 5.506], [4.702, 3.563, 6.065], [5.818, 1.561, 16.418], [2.946, 1.579, 11.899], [8.162, 6.138, 12.937], [10.471, 3.983, 12.154], [6.01, 5.968, 11.389], [3.82, 2.356, 10.723], [4.363, 3.669, 11.4], [9.048, 0.738, 9.949], [7.493, 2.953, 5.931], [6.93, 6.516, 15.472], [3.99, 7.501, 11.973], [10.448, 8.341, 9.701], [8.314, 1.953, 16.261], [9.209, 6.753, 8.298], [0.376, 6.528, 6.479], [5.028, 0.92, 8.548], [8.344, 7.414, 10.778], [9.854, 1.72, 8.962], [5.696, 10.062, 8.048], [9.309, 6.097, 6.849], [1.32, 4.409, 7.46], [1.872, 2.229, 15.011], [7.487, 10.325, 22.901], [4.639, 7.337, 16.395], [2.233, 2.59, 24.667], [5.738, 3.961, 23.192], [9.246, 3.87, 21.002], [8.668, 10.082, 17.366], [3.989, 6.545, 24.294], [2.326, 8.942, 21.062], [2.237, 3.96, 23.194], [3.979, 9.145, 16.64], [9.236, 9.211, 23.194], [5.795, 3.414, 20.826], [5.74, 5.4, 24.718], [7.66, 2.444, 20.553], [0.505, 7.68, 20.579], [7.486, 7.799, 22.71], [0.489, 6.546, 24.294], [0.484, 7.798, 22.71], [9.237, 7.841, 24.667], [2.113, 8.328, 16.525], [9.796, 2.803, 17.323], [5.739, 10.65, 24.717], [2.408, 10.186, 19.28], [2.353, 7.45, 14.058], [5.701, 6.32, 20.759], [7.563, 8.732, 19.253], [2.234, 7.84, 24.669], [7.557, 5.794, 19.174], [2.236, 9.21, 23.196], [7.489, 6.546, 24.294], [3.982, 7.798, 22.711], [7.233, 0.842, 19.426], [0.487, 1.297, 24.292], [0.487, 10.324, 22.904], [0.387, 2.425, 20.533], [4.01, 8.799, 18.966], [2.022, 1.298, 20.39], [0.214, 6.306, 18.931], [0.483, 2.548, 22.708], [8.233, 3.335, 18.869], [4.332, 10.264, 15.053], [5.48, 4.938, 19.055], [7.451, 7.386, 20.681], [9.237, 10.649, 24.718], [3.98, 2.548, 22.708], [3.93, 7.456, 20.576], [0.489, 5.075, 22.905], [2.238, 10.649, 24.718], [2.134, 3.714, 21.041], [5.734, 2.591, 24.663], [0.527, 9.233, 19.214], [5.804, 9.907, 19.341], [2.24, 5.398, 24.719], [3.988, 1.297, 24.292], [9.234, 2.591, 24.663], [3.987, 5.074, 22.904], [5.735, 7.841, 24.666], [9.237, 3.962, 23.192], [10.248, 1.364, 18.689], [7.488, 1.298, 24.29], [3.986, 10.324, 22.904], [0.354, 3.784, 18.982], [2.14, 6.468, 20.637], [5.736, 9.212, 23.193], [3.788, 2.49, 20.584], [7.483, 2.55, 22.707], [5.718, 8.869, 21.082], [9.17, 10.21, 19.438], [9.238, 5.4, 24.718], [9.266, 8.935, 21.101], [7.488, 5.077, 22.902], [4.424, 0.726, 19.956], [7.327, 0.306, 16.455], [5.706, 4.993, 17.158], [1.436, 6.916, 15.677], [8.674, 1.684, 12.445], [8.979, 8.131, 14.084], [7.428, 10.411, 14.802], [3.883, 3.622, 18.986], [9.274, 5.138, 19.229], [5.536, 1.902, 13.9], [1.577, 0.925, 14.098], [8.799, 9.659, 11.963], [9.274, 6.403, 20.796], [0.403, 5.805, 14.193], [2.927, 0.182, 17.517], [9.291, 4.908, 17.329], [9.268, 1.191, 20.966], [8.856, 6.005, 15.218], [4.452, 3.736, 13.468], [2.181, 5.084, 18.927], [10.314, 7.26, 16.211], [8.178, 8.068, 12.57], [7.694, 2.397, 14.056], [4.635, 5.318, 14.726], [6.369, 8.316, 12.503], [1.656, 3.529, 14.035], [4.0, 6.21, 18.952]]}, "notes_on_the_results": {"known_limit": "Where our DFT code holds a lanthanide's 4f shell in the core, it uses pslibrary's PAW files with an added f projector. That projector was set by agreement with VASP, so a repeat in VASP isn't wholly independent. "}, "run_times": ["melt and quench of 2 cells with the learned potential PET-MAD, 64 runs (170 atoms): 2,460 to 6,256 s each on 4 vCPUs (AMD EPYC, Intel Xeon).", "r²SCAN relaxation in our DFT code, 127 runs (170 atoms): 142 to 1,276 s each on 16 vCPUs (AMD EPYC, Intel Xeon).", "HSE06 single point in our DFT code, 4 runs (170 atoms): 620 to 1,234 s each on 16 vCPUs (AMD EPYC, Intel Xeon)."]}